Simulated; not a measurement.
{"formula": "SrCu2O4", "space_group": "I4_1/a", "property": "point defect", "of": {"defect": "interstitial O"}, "method": {"name": "HSE06 supercell at one k-point, with the atoms held where r²SCAN left them after a search in PBEsol, and corrected for its size", "program": "VASP 6.6.1, with our DFT code for the band gap and the permittivities, and pydefect 0.10.1 for the correction"}, "notes": ["Charges from 0 to −2 were calculated, in a supercell of 70 atoms whose images lie 9.5 Å apart. There, at one mean-value k-point, away from Γ, VASP relaxed eight defect structures with PBEsol, and then, with r²SCAN, the best at each charge that the defect held. A relaxation stops, often at its first step in the second functional, once it is predicted to gain under 4 meV more in the first or 8 meV in the second, and that gain is counted. One that runs out of steps may have up to 50 meV left. The size correction (after Kumagai and Oba) uses a static permittivity of 9.6 to 14.7 by axis.", "VASP then ran HSE06 on one of the defect's structures and on the perfect cell, with the atoms held. Those are the states that were stable in r²SCAN or might become so, and the hybrid hasn't tested any other charge. The valence-band top is the perfect cell's highest level, moved by r²SCAN's step from its k-point to the true top, and the gap of 2.3 eV is HSE06's by our DFT code.", "Only its likeliest places were calculated, so a lower one may have been missed. Only the nearest neighbours are listed, so longer bonds may be left out.", "The remaining notes are on the crystal's structure and ground state.", "In our tests on oxides and fluorides of Cu or Ag that is beyond divalent, the gap in r²SCAN was typically 45 to 65% narrower than HSE06's, which may itself be too wide."], "caution": "Some of these results are doubtful; see the notes after them.", "values": {"host_band_gap_eV": 2.31, "stable_charges": [0], "further_charges_may_be_stable": true, "transition_levels": []}, "structure": {"origin_choice": 2, "cell": {"a": 5.954, "c": 9.464}, "sites": [["Sr", "4a", 0, 0.25, 0.125], ["Cu", "8d", 0, 0, 0.5], ["O", "16f", 0.1426, 0.0103, 0.3283]], "relaxed_in": "r²SCAN", "starting_structure": "a calculated one, made by putting other elements into a structure from the Materials Project or the Crystallography Open Database and relaxing it with the learned potential PET-OMat"}, "ground_state": {"method": "r²SCAN", "program": "our DFT code", "energy_above_hull_meV_per_atom": 0, "magnetic_order": "none"}, "notes_on_the_results": {"notes": ["The defect is neutral at every Fermi level, with no level found in the gap. No positive state was found to be stable in the gap. No negative state was found to be stable in the gap.", "Counting from the valence-band top, the study from r²SCAN's energies, in the same gap, has no level in the gap.", "At a charge of 0, it has 1 O at 1.39 Å, and one O atom has moved 0.8 Å away from it.", "At a charge of 0, HSE06 leaves a force of 1.0 eV/Å, net of any in the perfect cell, on an atom, so that state might gain up to some tenths of an eV by relaxing.", "No run was made at a positive charge, since the search stops where PBEsol shows no level of the defect's own for more holes, so such a state isn't ruled out."], "on_the_method": {"known_error": "This sort of defect wasn't checked systematically, but donors' levels deeper than 0.1 eV were 0.3 eV from measured ones on average, and anion vacancies' 0.5 eV."}}, "run_times": {"this_property": ["Our DFT code, r²SCAN single point (14 atoms, 4×4×4 k-mesh): 5 s on 4 vCPUs (Intel Xeon 6975P-C).", "Our DFT code, HSE06 single point with band energies (14 atoms, 5×5×5 k-mesh, bands at 1 k-point): 53 s on 16 vCPUs (Intel Xeon).", "Our DFT code, r²SCAN single point with band energies (14 atoms, 5×5×5 k-mesh, bands at 4 k-points): 5 s on 4 vCPUs (AMD EPYC).", "Our DFT code, r²SCAN DFPT Γ-point phonons, permittivity and Born charges with their ground state (14 atoms, 128 k-points, further k-points of its own for the field's response): 48 s on 16 vCPUs (Intel Xeon).", "pydefect, finite-size charge corrections, 3 runs: 2 s each on 4 vCPUs (AMD EPYC), summing to 6 s.", "Its runs, timed or not, include those on the perfect crystal, and the semilocal search for the defect's structures."]}}